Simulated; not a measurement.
{"formula": "CuC10N2H8Cl4", "space_group": "P-1", "property": "effective masses", "method": {"name": "r²SCAN+rVV10 without spin–orbit coupling or phonons, as the bare bands' conductivity masses, averaged over each edge's carriers at 300 K", "program": "The DFT code and BoltzTraP2 26.3.1"}, "notes": ["A carrier's mass is the harmonic mean over directions.", "The distance to the next band is the least at one k-point, among the states within 0.1 eV of the edge.", "The moments are held in their order, which a real crystal may have lost at 300 K. Another order, even of nearly the same energy, can halve or double a heavy mass.", "Values are capped at 50 mₑ. A heavier mass is only rough, and the interpolation's noise can make it far too light.", "The remaining notes are on the crystal's structure and ground state.", "r²SCAN binds monovalent Cu in halides too weakly against divalent Cu and the metal, by 0.3 to 0.5 eV for each Cu atom in our tests against measurement. So it makes the real CuCl, CuBr and CuI unstable, and halides with less Cu too stable.", "Without a U, the gap in r²SCAN+rVV10 of a compound with moments on an open d shell can be several times too narrow.", "r²SCAN+rVV10 can choose the wrong magnetic order, or give one to a crystal that really has none."], "caution": "Some of these results are doubtful; see the notes after them.", "structure": {"cell": {"a": 3.723, "b": 7.632, "c": 11.417, "alpha": 72.32, "beta": 90.36, "gamma": 86.35}, "sites": [["N", "2i", 0.0177, 0.9039, 0.8555], ["H", "2i", 0.022, 0.4975, 0.2069], ["H", "2i", 0.1374, 0.3506, 0.0426], ["H", "2i", 0.1608, 0.1521, 0.7388], ["H", "2i", 0.2971, 0.0292, 0.5651], ["Cu", "1a", 0, 0, 0], ["C", "2i", 0.0266, 0.6461, 0.7775], ["C", "2i", 0.0376, 0.273, 0.1307], ["C", "2i", 0.1268, 0.0092, 0.7469], ["C", "2i", 0.1578, 0.7544, 0.6678], ["C", "2i", 0.2027, 0.9396, 0.6503], ["Cl", "2i", 0.2682, 0.6575, 0.5531], ["Cl", "2i", 0.4133, 0.7661, 0.1023]], "relaxed_in": "r²SCAN+rVV10", "starting_structure": "a measured one from the Crystallography Open Database"}, "values": {"electron_mass_mₑ": "over 50", "electron_masses_by_direction_mₑ": {"at 3° from b": "over 50", "at 12° from a": "over 50", "at 12° from the normal to the ab plane": "over 50"}, "electron_density_of_states_mass_mₑ": 19, "effective_density_of_conduction_states_at_300_K_per_cm3": 2.1e+21, "distance_to_the_next_conduction_band_of_its_spin_eV": 1.24, "hole_mass_mₑ": 40, "hole_masses_by_direction_mₑ": {"at 6° from [110]": 25, "at 32° from [1−10]": 32, "normal to the ab plane": "over 50"}, "hole_density_of_states_mass_mₑ": 12, "effective_density_of_valence_states_at_300_K_per_cm3": 1.1e+21, "distance_to_the_next_valence_band_of_its_spin_eV": 0.17}, "ground_state": {"method": "r²SCAN+rVV10", "program": "dft", "energy_above_hull_meV_per_atom": 285, "magnetic_order": "antiferromagnetic"}, "notes_on_the_results": {"notes": ["Electrons: 54 mₑ at 3° from b, 590 at 12° from a and 900 at 12° from the normal to the ab plane, with a harmonic mean of 140. Their density-of-states mass, with all bands and valleys, is 18.9 mₑ. At the edge's own wavevector, the next band of its spin lies 1.28 eV higher. Among the states within 0.1 eV of the edge, that vertical distance falls to about 1.24 eV.", "Holes: 24.6 mₑ at 6° from [110], 32.0 at 32° from [1−10] and 340 normal to the ab plane, with a harmonic mean of 40.1. Their density-of-states mass, with all bands and valleys, is 12.3 mₑ. At the edge's own wavevector, the next band of its spin lies 0.19 eV lower. Among the states within 0.1 eV of the edge, that vertical distance falls to about 0.17 eV.", "The gap of these bands, 1.58 eV, is well under HSE06's, 3.47, but HSE06 can overstate the gaps of such compounds, so either may be the nearer.", "The magnetic cell is twice as large as the crystal's primitive cell. That folds the bands, so the next band can be the same one, brought from another wavevector.", "The remaining notes are on the crystal's structure and ground state.", "Its volume ends 6% smaller than in the measured structure from which it began. The calculation leaves out thermal and zero-point expansion."], "on_the_method": {"known_error": "We have no test on magnets or on crystals of molecules or on bands as narrow as its electrons' and holes', whose masses depend strongly on the functional, and whose real carriers often hop as small polarons."}}, "run_times": {"this_property": ["r²SCAN+rVV10 single point with band energies, 5 runs (50 atoms, 72 k-points, spin-polarised): from 35 s (bands at 1 k-point) to 3.3 min (bands at 320 k-points) on 16 vCPUs (AMD EPYC), summing to 8.1 min.", "BoltzTraP2, band interpolation and Boltzmann transport (50 atoms, 8 bands, 130 irreducible k-points): 4 s on 4 vCPUs (AMD EPYC).", "Together these used 2.2 vCPU-hours."]}}